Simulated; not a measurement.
{"formula": "SmCo2Ge2", "space_group": "I4/mmm", "property": "Bader charges", "method": {"name": "r²SCAN, with Bader's analysis of the density", "program": "our DFT code", "known_error": "In our tests on ten compounds of lanthanides with 4f in the core, our DFT code's charge on the lanthanide was 0.03 to 0.08 e higher than VASP's, and no other element's differed by more."}, "notes": ["A Bader charge is not an oxidation state: in a salt it's usually smaller, and in an alloy it also counts how the atoms share the space.", "Our own script averages the atoms' charges, and gives any maximum of the density on a bond between two like atoms of a non-metal or metalloid to those atoms.", "Electrons between the atoms, as in an electride, count as an atom's unless the density has a maximum there.", "The remaining notes are on the crystal's structure and ground state.", "Sm is calculated as trivalent, with its 4f electrons held in the core, so their moment and levels are left out. Its PAW file is pslibrary's, regenerated with an added f projector that was set by agreement with VASP.", "r²SCAN can give a metal moments that are too large, or that the real one lacks, and can choose the wrong order."], "caution": "The crystal's structure or ground state is in some doubt; see the notes after the results.", "values": {"mean_charges_e": {"Sm": 1.58, "Co": -0.26, "Ge": -0.54}, "mean_basin_volumes_Å3": {"Sm": 17.9, "Co": 13.7, "Ge": 18.0}}, "structure": {"cell": {"a": 4.052, "c": 9.904}, "sites": [["Sm", "2a", 0, 0, 0], ["Co", "4d", 0, 0.5, 0.25], ["Ge", "4e", 0, 0, 0.3674]], "relaxed_in": "r²SCAN", "starting_structure": "a calculated one from the Materials Project"}, "ground_state": {"method": "r²SCAN", "program": "our DFT code", "energy_above_hull_meV_per_atom": 0, "magnetic_order_without_4f_moments": "antiferromagnetic"}, "notes_on_the_results": {"notes": ["The remaining notes are on the crystal's structure and ground state.", "In its magnetic order, a distortion strains the crystal by up to 1.1%, which is averaged out in the structure that is given."]}, "run_times": {"this_property": ["Our DFT code, r²SCAN single point with Bader charges (10 atoms, 800 k-points, spin-polarised): 71 s on 16 vCPUs (AMD EPYC)."]}}